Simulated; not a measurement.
{"formula": "Tl2CdCoF6", "space_group": "P2/m", "property": "magnetic ordering temperature, exchange couplings and magnons", "method": {"name": "r²SCAN+U (U = 2.3 eV on Co) fit to collinear orders' energies, with a classical Monte Carlo", "program": "The DFT code and UppASD 6.0.2", "known_error": "On oxides and fluorides with a U it was mostly too low, and came within a quarter of the measured ordering temperature for 7 of 9 in our first test but only 1 of 11 in a second, where it gave 0.1 to 2 times the measured one, and it was far too high for a ferromagnetic iodide."}, "notes": ["The couplings are from the energies of collinear orders, with the relaxed crystal held. 16 runs were made, in cells of up to 40 atoms. The k-meshes have 16 to 27 points.", "The magnons are from linear spin-wave theory without anisotropy.", "The Curie–Weiss temperature is much rougher than an ordering temperature, and can have the wrong sign where couplings compete.", "A coupling's neighbours are the number of such pairs that an atom of its first site has, on average.", "With the same couplings, quantum spins S would have mean-field and Curie–Weiss temperatures (S + 1)/S times as large as these classical ones.", "With a U the couplings and magnons may still be too strong. Classical spins order too low, which can hide that in the temperature.", "The values leave out spin–orbit coupling.", "The remaining notes are on the crystal's structure and ground state.", "In our tests on five chlorides and bromides, the gap in r²SCAN with a U was up to 1.5 eV too narrow. We have tested no fluoride, whose gap may be several eV too narrow.", "With spin–orbit coupling a gap in r²SCAN+U is usually too narrow, so it needn't be nearer the real one than the gap without.", "r²SCAN+U can choose the wrong magnetic order, or give one to a crystal that really has none.", "With a U, an order of the d orbitals can distort a crystal far more than it really does."], "values": {"neel_temperature_K": 22, "mean_field_temperature_K": 52, "curie_weiss_temperature_K": -52, "model_keeps_the_order": true, "magnon_bandwidth_meV": 9.0, "fastest_magnon_speed_km_per_s": 5.5, "slowest_magnon_speed_km_per_s": 2.0, "mean_spins_with_what_they_induce_μB": {"Co": 3.0}, "chief_couplings": [{"pair": "Co–Co", "distance_Å": 4.3, "neighbours": 2, "spins": "opposed", "J_meV": -5.93}, {"pair": "Co–Co", "distance_Å": 6.02, "neighbours": 2, "spins": "opposed", "J_meV": -0.4}, {"pair": "Co–Co", "distance_Å": 6.02, "neighbours": 2, "spins": "opposed", "J_meV": -0.39}, {"pair": "Co–Co", "distance_Å": 7.4, "neighbours": 2, "spins": "parallel", "J_meV": -0.03}, {"pair": "Co–Co", "distance_Å": 7.4, "neighbours": 4, "spins": "parallel", "J_meV": -0.02}, {"pair": "Co–Co", "distance_Å": 8.51, "neighbours": 4, "spins": "parallel", "J_meV": 0.02}]}, "structure": {"cell": {"a": 4.303, "b": 6.023, "c": 6.015, "beta": 90.07}, "sites": [["Tl", "1a", 0, 0, 0], ["Tl", "1f", 0, 0.5, 0.5], ["Cd", "1e", 0.5, 0.5, 0], ["Co", "1g", 0.5, 0, 0.5], ["F", "1b", 0, 0.5, 0], ["F", "1c", 0, 0, 0.5], ["F", "4o", 0.4961, 0.2384, 0.7376]], "relaxed_in": "r²SCAN+U (U = 2.3 eV on Co)", "starting_structure": "a calculated one, made by putting other elements into a structure from the Materials Project or the Crystallography Open Database and relaxing it with the learned potential PET-OMat"}, "ground_state": {"method": "r²SCAN+U", "program": "dft", "energy_above_hull_meV_per_atom": 4, "magnetic_order": "antiferromagnetic"}, "notes_on_the_results": {"notes": ["They are fitted to E = −Σ J e·e over pairs of unit vectors, so a positive J favours parallel spins. There are 7 couplings, out to 8.5 Å, which take in those of longer bonds. Of the couplings, 1 is too small to tell from none, and taken as none. The fit misses the energies by 0.03 meV per spin, where those energies span 13 meV per spin.", "All of one atom's couplings add up to: Co +13.4 meV. In such a sum each counts as positive where it favours this order. In the model, parallel spins lie 13 meV per spin above this order, with the structure held.", "In the model this order is stable against every small turn, so no spiral, canting or other order lies lower.", "The remaining notes are on the crystal's structure and ground state.", "The crystal's structure is within 0.1 Å of space group P4/mmm.", "The crystal's relaxation began in space group P4/mmm with 10 atoms in the primitive cell, and didn't keep that symmetry."]}, "run_times": {"this_property": ["r²SCAN+U single point, 2 runs (20 atoms, 3×3×3 k-mesh, spin-polarised): 11 to 18 s each on 4 vCPUs (AMD EPYC).", "r²SCAN+U single point, 14 runs (40 atoms, spin-polarised): from 12 s (16 k-points) to 49 s (18 k-points) on 16 vCPUs, summing to 5.7 min.", "UppASD, classical Heisenberg Monte Carlo temperature scan with the model's ground state and spin waves (2 spins and 16 couplings per cell, supercells of some thousands of spins): 17 s on 16 vCPUs (AMD EPYC).", "Together these used 98 vCPU-minutes."]}}